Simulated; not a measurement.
{"formula": "Ag2SnSeS2", "space_group": "Cmc2_1", "property": "point defect", "of": {"defect": "Se vacancy"}, "method": {"name": "DD-RSH-CAM supercell at one k-point, with the atoms held where r²SCAN+rVV10 left them after a search in PBEsol, and corrected for its size", "program": "VASP 6.6.1, with our DFT code for the band gap and the permittivities, and pydefect 0.10.1 for the correction", "known_error": "Seven anion vacancies' levels were 0.2 eV from measured ones on average."}, "notes": ["Those differ slightly, which adds to the error of any difference between the runs, and can by itself fail a check.", "Charges from +2 to −2 were calculated, in a supercell of 48 atoms whose images lie 9.9 Å apart. There, at one mean-value k-point, away from Γ, VASP relaxed twelve defect structures with PBEsol, and then, with r²SCAN+rVV10, the best at each charge that the defect held. A relaxation stops, often at its first step in the second functional, once it is predicted to gain under 4 meV more in the first or 8 meV in the second, and that gain is counted. One that runs out of steps may have up to 50 meV left. The size correction (after Kumagai and Oba) uses a static permittivity of 9.7 to 12.4 by axis, from our DFT code's perturbation theory with r²SCAN. That functional gives this crystal a direct gap of only 0.46 eV, so the permittivity is a rough one, from a coarse k-mesh that avoids the points of high symmetry.", "VASP then ran DD-RSH-CAM on three of the defect's structures and on the perfect cell, with the atoms held. Those are the states that were stable in r²SCAN or might become so, and the hybrid hasn't tested any other charge. The valence-band top is the perfect cell's highest level, moved by r²SCAN's step from its k-point to the true top, and the gap of 1.4 eV is DD-RSH-CAM's by our DFT code. These values leave out spin–orbit coupling, which hardly changes the ground state's gap. DD-RSH-CAM's share of exact exchange falls from 100% at short range to 12% at long range, which is the inverse of the crystal's electronic permittivity, and is half way between at 0.4 Å.", "The remaining notes are on the crystal's structure and ground state.", "r²SCAN+rVV10 puts Cu's and Ag's filled d levels too high, so such a compound's gap is typically 0.6 to 1.1 eV too narrow, and can close."], "caution": "Some of these results are doubtful; see the notes after them.", "structure": {"cell": {"a": 12.276, "b": 7.176, "c": 6.844}, "sites": [["Ag", "8b", 0.174, 0.1447, 0], ["Sn", "4a", 0, 0.3287, 0.4623], ["Se", "4a", 0, 0.3275, 0.8449], ["S", "8b", 0.164, 0.1797, 0.3644]], "relaxed_in": "r²SCAN+rVV10", "starting_structure": "a calculated one from the Alexandria database"}, "values": {"host_band_gap_eV": 1.35, "stable_charges": [0, -1], "further_charges_may_be_stable": true, "transition_levels": [{"charges": "0/-1", "above_valence_band_eV": 1.07, "below_conduction_band_eV": 0.28}]}, "ground_state": {"method": "r²SCAN+rVV10", "program": "our DFT code", "energy_above_hull_meV_per_atom": 40, "magnetic_order": "none"}, "repeats": [{"of": "the study of a defect in DD-RSH-CAM", "report": ["Our DFT code repeated one DD-RSH-CAM run for each charge that counts, on the structure that was picked from VASP's runs, with its own PAW files. Counting from the valence-band top, it has (0/−1) at 1.08 eV; (−1/−2) at 1.33 eV, where VASP has (0/−1) at 1.07 eV. VASP's values are in brackets. The gap, the step from the supercell's k-point to the true valence-band top and the permittivity weren't repeated. Our DFT code's orbitals weren't examined, so VASP's runs decide which states count.", "VASP finds no donor level, and the states that our DFT code repeated give none."], "run_times": {"this_calculation": ["Our DFT code, DD-RSH-CAM single point, 4 runs (1 k-point): from 4.5 min (47 atoms) to 9.2 min (47 atoms, spin-polarised, charged cell) on 16 vCPUs (Intel Xeon), summing to 23 min.", "pydefect, finite-size charge corrections, 2 runs: 2 s each on 4 vCPUs (AMD EPYC).", "Our DFT code, r²SCAN+rVV10 single point with band energies (12 atoms, 64 k-points, bands at 26 k-points): 50 s on 4 vCPUs (Intel Xeon).", "Together these used 6.3 vCPU-hours."]}}], "notes_on_the_results": {"notes": ["As the Fermi level rises through the gap, the defect's charge goes from 0 to −1. (0/−1) lies 1.07 eV above the valence-band top and 0.28 eV below the conduction-band bottom. No positive state was found to be stable in the gap.", "Counting from the valence-band top, the study from r²SCAN+rVV10's energies, in HSE06's gap of 1.0 eV, has (0/−1) at 0.83 eV. That puts (0/−1) 0.21 eV below HSE06's conduction-band bottom.", "At a charge of 0, its 2 nearest Sn (at first 2.61 Å away) move about 0.4 Å inwards, and its 2 nearest Ag (at first 2.72 Å away) move about 0.5 Å outwards. At a charge of −1, with one unpaired electron and 52% of the atoms' spin on two Sn and one Se, its 2 nearest Sn (at first 2.61 Å away) move about 0.45 Å inwards, and its 2 nearest Ag (at first 2.72 Å away) move about 0.45 Å outwards.", "The study in r²SCAN has these doubts, which the hybrid hasn't tested. With the Fermi level at the valence-band top, S on Se's site and a distant vacancy of S together cost 0.7 eV less, so there this vacancy may turn into such a pair."]}, "run_times": {"this_property": ["Our DFT code, r²SCAN DFPT permittivity and Born charges with their ground state (12 atoms, 128 k-points, further k-points of its own for the field's response): 89 s on 16 vCPUs (AMD EPYC).", "Our DFT code, RPA@r²SCAN dielectric matrix at one q-point with its ground state (12 atoms, 4 k-points, 1,258 empty bands, 150 eV screening cutoff): 30 s on 16 vCPUs (AMD EPYC).", "Our DFT code, DD-RSH-CAM single point (12 atoms, 64 k-points): 2.0 min on 16 vCPUs (AMD EPYC).", "Our DFT code, DD-RSH-CAM's screened stand-in single point with band energies (12 atoms, 64 k-points, bands at 1 k-point): 3.3 min on 16 vCPUs (AMD EPYC).", "Our DFT code, r²SCAN single point, 2 runs (12 atoms): 15 s (36 k-points) and 34 s (128 k-points) on 4 vCPUs (AMD EPYC).", "Our DFT code, r²SCAN single point with band energies (12 atoms, 96 k-points, bands at 92 k-points): 16 s on 16 vCPUs (AMD EPYC).", "Our DFT code, r²SCAN single point with band energies (12 atoms, 96 k-points, bands at 4 k-points): 20 s on 4 vCPUs (AMD EPYC).", "Our DFT code, HSE06 single point with band energies (12 atoms, 64 k-points, bands at 1 k-point): 2.4 min on 16 vCPUs (Intel Xeon).", "Our DFT code, r²SCAN single point with band energies (12 atoms, 64 k-points, bands at 4 k-points): 34 s on 4 vCPUs (Intel Xeon).", "Our DFT code, r²SCAN DFPT permittivity and Born charges with their ground state (12 atoms, 36 k-points): 4.0 min on 16 vCPUs (Intel Xeon).", "Our DFT code, r²SCAN DFPT Γ-point phonons with their ground state (12 atoms, 36 k-points): 17 min on 16 vCPUs (Intel Xeon).", "pydefect, finite-size charge corrections, 13 runs: 2 to 3 s each on 4 vCPUs, summing to 28 s.", "Its runs, timed or not, include those on the perfect crystal, and the semilocal search for the defect's structures."]}}